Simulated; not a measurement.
{"formula": "Ba2Zn4Ge3Bi", "space_group": "P-4m2", "property": "plasma frequency and Fermi velocity", "method": {"name": "r²SCAN", "program": "The DFT code and BoltzTraP2 26.3.1", "known_error": "In our tests on 28 metals, its plasma frequencies missed the measured ones by 13% in the median and were mostly too high, most of all in the magnets Fe and FeSn, at 1.7 and 2.6 times the measured."}, "notes": ["BoltzTraP2 interpolated the bands from 1470 irreducible k-points. The sums over the Fermi surface are at 300 K, without spin–orbit coupling. The plasma frequency is Drude's, unscreened. All electrons are taken to have one mean free path λ, which isn't calculated. Correlations that make electrons heavier are left out."], "values": {"plasma_frequency_eV": 4.71, "rms_fermi_velocity_1e5_m_per_s": 9.79, "resistivity_times_mean_free_path_1e-16_ohm_m2": 24.0, "lowest_plasma_frequency_eV": 1.19, "highest_plasma_frequency_eV": 5.71, "resistivity_times_mean_free_path_along_best_axis_1e-16_ohm_m2": 16.6, "resistivity_times_mean_free_path_along_worst_axis_1e-16_ohm_m2": 210}, "structure": {"cell": {"a": 4.666, "c": 10.687}, "sites": [["Ba", "2g", 0, 0.5, 0.2353], ["Zn", "1a", 0, 0, 0], ["Zn", "1b", 0.5, 0.5, 0], ["Zn", "2g", 0, 0.5, 0.6439], ["Ge", "1c", 0.5, 0.5, 0.5], ["Ge", "2g", 0, 0.5, 0.8779], ["Bi", "1d", 0, 0, 0.5]], "relaxed_in": "r²SCAN", "starting_structure": "a calculated one from the Alexandria database"}, "ground_state": {"method": "r²SCAN", "program": "dft", "energy_above_hull_meV_per_atom": 47, "magnetic_order": "none"}, "notes_on_the_results": {"notes": ["The plasma frequency is 5.71 eV in the ab plane and 1.19 along c, with a root mean square of 4.71. On their own k-mesh, these sums have 0.21 states per eV and atom at the Fermi level.", "The resistivity times λ is 16.6 × 10⁻¹⁶ Ω m² in the ab plane and 210 along c, with a harmonic mean of 24.0."]}, "run_times": {"this_property": ["r²SCAN single point with band energies (10 atoms, 196 k-points, bands at 40 k-points): 32 s on 4 vCPUs (AMD EPYC).", "r²SCAN single point with band energies, 8 runs (10 atoms, 196 k-points): from 16 s (bands at 98 k-points) to 56 s (bands at 1,470 k-points) on 16 vCPUs (AMD EPYC), summing to 4.4 min.", "BoltzTraP2, band interpolation and Boltzmann transport, 5 runs (10 atoms, 4 bands): from 6 s (228 irreducible k-points) to 19 s (1,470 irreducible k-points) on 4 vCPUs (AMD EPYC), summing to 49 s.", "Together these used 76 vCPU-minutes."]}}